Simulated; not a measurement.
{"formula": "Ca3Ni7B2", "space_group": "R-3m", "property": "surface energy and work function", "of": {"face": "(0 1 -1 2)", "terminations": ["half a plane of Ca, with Ni at 0.69 Å beneath it as cut", "half a plane of Ca, with B at 0.20 Å beneath it as cut"]}, "method": {"name": "r²SCAN on a slab", "program": "dft", "known_error": "In our r²SCAN tests, work functions were 0.2 eV too low on average and up to 0.7 (37 faces of 16 crystals), and five elements' mean surface energies within 21% of measurement; compounds' are untested."}, "notes": ["The slab has no spin, so any moment that Ni would take up at the face is left out.", "The surface stress is rough: in our test on one face of a metal, it went from 0.8 to 1.9 N/m with the mesh and the thickness.", "The cut leaves half of one plane on each side, and a face that ends in a whole plane can have very different values.", "The cut breaks 36.0 Ca–Ni (2.89 to 3.06 Å), 15.4 Ni–Ni (2.48 to 2.62 Å), 7.7 Ca–B (2.95 Å), 5.1 Ca–Ca (3.06 to 3.08 Å) and 5.1 Ni–B (1.99 to 2.02 Å) bonds per nm², for the two new faces together.", "The slab's two sides differ, so its energy and stress are their means, and any pair of numbers is in the order of the terminations.", "The slab is bare and stoichiometric. A learned potential (PET-OMat) chose its cut and starting positions, from which r²SCAN relaxed it, with its middle held. A reconstruction may have been missed, and no other thickness was tried."], "values": {"mean_surface_energy_J_per_m2": 1.68, "work_function_eV": [3.07, 3.74], "mean_tensile_surface_stress_averaged_over_directions_N_per_m": 1.2, "outer_atoms_move_out_from_slab_middle_A": [{"Ca": 0.14}, {"Ca": -0.04}]}, "structure": {"cell": {"a": 5.101, "c": 21.094}, "sites": [["Ca", "3a", 0, 0, 0], ["Ca", "6c", 0, 0, 0.1451], ["Ni", "3b", 0, 0, 0.5], ["Ni", "18h", 0.1624, 0.8376, 0.3979], ["B", "6c", 0, 0, 0.3304]], "relaxed_in": "r²SCAN", "starting_structure": "a measured one from the Crystallography Open Database", "slab": {"atoms": 72, "thickness_A": 12.2, "surface_cell": {"a": 7.62, "b": 10.2, "gamma": 90.0}}}, "ground_state": {"method": "r²SCAN", "program": "dft", "energy_above_hull_meV_per_atom": 0, "magnetic_order": "none"}, "notes_on_the_results": {"notes": ["Another cut of this face gives 1.69 J/m², as the mean of its two sides."]}, "run_times": {"this_property": ["The learned potential PET-OMat, first guess at the structure, which DFT may not use (12 atoms): 11 s on 4 vCPUs (Intel Xeon).", "The learned potential PET-OMat, screening and relaxations of candidate slabs, 3 runs (at most 112 atoms): from 48 s (1 face) to 5.6 min (13 faces) on 16 vCPUs, summing to 7.2 min.", "r²SCAN relaxation in a fixed cell, 7 runs (cell with vacuum): from 23 s (24 atoms, 64 k-points, 4 steps) to 4.1 min (72 atoms, 20 k-points, 6 steps) on 16 vCPUs (AMD EPYC), summing to 14 min.", "r²SCAN single point, 13 runs: from 22 s (24 atoms, 121 k-points, cell with vacuum) to 4.7 min (72 atoms, 48 k-points, cell with vacuum) on 16 vCPUs, summing to 25 min.", "Together these used 12 vCPU-hours.", "These runs were for 7 cuts of its faces together."]}}